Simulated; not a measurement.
{"formula": "NiIr3", "space_group": "Imm2", "property": "electric field gradients and quadrupole couplings", "method": {"name": "r²SCAN", "program": "our DFT code", "known_error": "These runs use our DFT code's usual PAW data, as the ground state did."}, "notes": ["The gradients are for atoms at rest. Vzz is the tensor's principal value of largest size. A coupling is the size of eQVzz/h, for the isotope's tabulated quadrupole moment Q (Stone, IAEA, INDC(NDS)-0833, 2021). A site's number counts its element's sites in the structure's order.", "Spin–orbit coupling is left out, which can move the gradients at and beside Ir. In our tests it moved some heavy elements' by next to nothing, and Bi's in Bi₂Se₃ by over half.", "The gradients are those of the magnetic state, whose order, uneven filling of the orbitals or slight distortion can give a site a gradient or an asymmetry that the structure's symmetry forbids. Where it makes a site's atoms differ, the largest is given. An NQR line leaves out the hyperfine field of that order, which would split it.", "The remaining notes are on the crystal's structure and ground state.", "r²SCAN can give a metal moments that are too large, or that the real one lacks, and can choose the wrong order."], "caution": "Some of these results are doubtful; see the notes after them.", "structure": {"cell": {"a": 2.709, "b": 8.592, "c": 4.656}, "sites": [["Ni", "2a", 0, 0, 0], ["Ir", "2b", 0, 0.5, -0.0002], ["Ir", "4d", 0, 0.2506, 0.6671]], "relaxed_in": "r²SCAN", "starting_structure": "a calculated one from the Alexandria database"}, "values": {"sites": {"Ni": {"Vzz_1e21_V_per_m2": -1.39, "asymmetry": 0.15, "isotope": "61Ni", "quadrupole_coupling_size_MHz": 5.45, "highest_NQR_line_MHz": 2.73}, "Ir1": {"Vzz_1e21_V_per_m2": -2.75, "asymmetry": 0.59, "Vzz_axis": "along b", "isotope": "191Ir", "quadrupole_coupling_size_MHz": 54.3, "highest_NQR_line_MHz": 28.7}, "Ir2": {"Vzz_1e21_V_per_m2": -2.82, "asymmetry": 0.55, "Vzz_axis": "at 36° to its shortest bond (to Ir)", "isotope": "191Ir", "quadrupole_coupling_size_MHz": 55.6, "highest_NQR_line_MHz": 29.1}}}, "ground_state": {"method": "r²SCAN", "program": "our DFT code", "energy_above_hull_meV_per_atom": 50, "magnetic_order": "ferromagnetic"}, "notes_on_the_results": {"notes": ["By Löwdin's projections in our DFT code, Ir1's d orbitals hold 7.90 electrons, and dxy + dx²−y² − (dxz + dyz)/2 − dz² is +0.18, with z along the axis of Vzz; Ir2's d orbitals hold 7.90 electrons, and dxy + dx²−y² − (dxz + dyz)/2 − dz² is +0.08, with z along the axis of Vzz. These counts move charge from anions to cations, so they compare only between sites with like neighbours, and to about 0.03 electron. A positive imbalance makes Vzz more positive, but uneven p orbitals, which aren't counted, often outweigh it.", "The gradient at Ir1 and Ir2 is less sure than the known error says.", "The gradient at Ni is less sure than the known error says. In our repeats of gradients over 0.3 × 10²¹ V/m² that passed our other checks, our DFT code's and VASP's sizes differed by over a quarter at 17 of 48 sites of Ni, against 4% of the sites of most other elements.", "At Ni, a coarser mesh of k-points may change the gradient by up to a quarter, or by 0.04 × 10²¹ V/m² where it is small.", "The remaining notes are on the crystal's structure and ground state.", "Another structure of this formula, one from the Materials Project in space group I4/mmm, lies 31 meV per atom below the crystal."]}, "run_times": {"this_property": ["Our DFT code, r²SCAN single point with electric field gradients (4 atoms, 21,952 k-points, spin-polarised): 6.0 min on 16 vCPUs (Intel Xeon).", "Our DFT code, r²SCAN single point with electric field gradients on a coarser k-mesh as a check (4 atoms, 7,500 k-points, spin-polarised): 1.9 min on 16 vCPUs (Intel Xeon).", "Our DFT code, r²SCAN single point (4 atoms, 3,840 k-points, spin-polarised): 40 s on 16 vCPUs (AMD EPYC).", "Together these used 2.3 vCPU-hours."]}}